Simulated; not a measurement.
{"material": "amorphous Sb₂₄As₁₇Se₅₁Te₈", "family": "infrared chalcogenide glasses", "design": {"base": "Se", "second": "Te", "second_percent": 8, "third": "As", "third_percent": 17, "fourth": "Sb", "fourth_percent": 24}, "nominal_atomic_percent": {"As": 17.0, "Sb": 24.0, "Se": 51.0, "Te": 8.0}, "method": "One cell of this glass, which learned potentials quenched from the melt and DFT then relaxed. One cell's values scatter about the glass's. The melts were cooled under a load, which was chosen to bring six trial glasses near their measured densities. So fast a quench leaves more disorder than a real glass has, and the composition may really crystallise or unmix. VASP then calculated the cells in r²SCAN+rVV10 at one k-point, without spin. A cell counts as relaxed if no force is over 0.15 eV/Å. A learned potential proposes how the ions follow a strain or a field, and directions in which it slides are pinned. That can leave one cell's modulus a fifth too high. The moduli are Voigt's averages, an upper bound. Neighbours are counted within 0.4 Å of the sum of their covalent radii but not across four-membered rings, and their means are over the atoms. The mean bond length averages each kind of bond's median. The formation energy is from the elements' crystals and molecules, whose runs had their own cutoff and k-meshes, with no correction. The electrons' responses are plain r²SCAN's. The spectrum is of independent electrons on a finer mesh, with the empty bands raised by HSE06's shift. Tauc's line is fitted where α is 100,000 to 400,000 per cm. The index is at 1550 nm, from that spectrum alone. The index leaves out the defects' absorption, below the Tauc gap or under 0.25 eV in r²SCAN. A nearly gapless cell's index can be a fifth from the others'.", "check_against_measurements": {"summary": "Against measurements on chalcogenide films and glasses, this method's mean error, and its root-mean-square error in a change, were: density 3% low and 4% (32 cases, and 1 with no value); Young's modulus 14% low and 20% (32 cases); index 7% high and 11% (18 cases); dielectric constant κ 4% high and 24% (8 cases, and 2 with no value); Tauc gap 22% low and 29% (27 cases). Over amorphous materials of all sorts, they were 1% high and 2% for 50 bond lengths, and 1% high and 13% for 53 coordination numbers. Between like materials the Tauc gap did no better than predicting no change. There were too few cases to judge dielectric constant κ. No formation energy or thermal conductivity was compared.", "properties": {"density": {"bar": "met", "least_change_taken_as_resolved": "10%"}, "Young's modulus": {"bar": "missed, with an error in a change of 20%, against a bar of 13% and 44% for predicting no change", "least_change_taken_as_resolved": "22%"}, "refractive index": {"bar": "missed, with an error in a change of 11%, against a bar of 3.5% and 22% for predicting no change", "least_change_taken_as_resolved": "13%"}, "mean bond length": {"bar": "missed, with an error in a change of 2.7% among films, against a bar of 2% and 22% for predicting no change", "least_change_taken_as_resolved": "4%"}, "mean coordination number": {"bar": "missed, with an error in a change of 13% (15% among films), against a bar of 10% and 69% for predicting no change", "least_change_taken_as_resolved": "17%"}}, "failed": {"Tauc gap, between like materials": "an error in a change of 29%, against a bar of 9% and 24% for predicting no change"}}, "atoms_in_the_cell": {"As": 17, "Sb": 23, "Se": 50, "Te": 8}, "density_g_per_cm3": 4.967, "youngs_modulus_gpa": 15.483, "mean_coordination": 2.49, "mean_bond_length_angstrom": 2.579, "formation_energy_ev_per_atom": -0.102, "bulk_modulus_gpa": 14.66, "shear_modulus_gpa": 5.847, "failures": [], "structure_from_the_learned_potential": {"cubic_cell_side_angstrom": 14.366, "positions_angstrom": {"As": [[12.512, 2.448, 8.324], [11.76, 6.999, 11.78], [11.605, 0.385, 9.253], [6.172, 5.468, 5.601], [11.102, 5.576, 6.319], [0.417, 4.572, 4.475], [4.329, 3.831, 0.863], [9.652, 13.802, 0.667], [1.719, 6.243, 11.581], [4.647, 10.93, 12.15], [12.925, 12.031, 3.365], [13.219, 5.163, 14.044], [2.319, 10.021, 12.231], [8.665, 8.872, 11.618], [13.43, 13.319, 8.466], [3.532, 11.929, 5.071], [7.52, 8.346, 7.39]], "Sb": [[0.303, 7.697, 6.813], [7.483, 3.122, 2.528], [8.597, 2.16, 8.234], [7.589, 9.644, 0.821], [9.063, 7.782, 4.296], [4.958, 7.082, 2.451], [13.423, 10.261, 14.047], [5.457, 0.283, 3.226], [10.177, 10.737, 6.554], [4.824, 5.262, 9.937], [2.562, 12.64, 0.72], [5.875, 1.5, 10.911], [2.916, 5.498, 4.995], [12.188, 4.273, 2.936], [2.383, 1.407, 12.477], [13.293, 0.997, 5.083], [9.467, 2.686, 13.542], [3.761, 10.623, 8.489], [12.59, 9.574, 9.406], [10.467, 12.199, 12.103], [7.484, 12.059, 9.709], [8.477, 13.251, 4.596], [1.138, 1.887, 1.818]], "Se": [[3.523, 14.32, 4.926], [3.424, 7.879, 12.129], [3.407, 4.538, 12.069], [4.273, 12.498, 10.312], [9.924, 10.278, 4.003], [9.907, 8.361, 7.629], [0.367, 2.447, 13.759], [11.402, 6.846, 14.168], [1.272, 4.446, 2.188], [4.924, 12.431, 14.0], [7.26, 5.982, 7.743], [6.609, 12.223, 3.16], [4.741, 3.305, 3.191], [1.011, 2.502, 5.489], [0.735, 6.655, 13.735], [1.992, 11.809, 6.948], [8.198, 4.807, 4.482], [8.301, 0.674, 10.416], [1.922, 10.13, 0.29], [12.932, 1.674, 2.502], [6.872, 3.892, 10.71], [7.768, 12.028, 12.287], [5.094, 9.501, 1.641], [0.669, 8.682, 9.179], [6.626, 4.349, 0.339], [7.058, 8.069, 13.183], [11.267, 0.85, 13.899], [4.095, 1.468, 0.113], [1.455, 13.35, 12.885], [8.497, 7.416, 1.814], [10.699, 9.926, 13.322], [13.117, 5.753, 7.661], [10.087, 11.549, 9.609], [7.085, 1.059, 5.118], [10.576, 3.71, 9.045], [2.512, 7.475, 3.344], [7.779, 0.894, 0.078], [10.173, 0.297, 7.282], [5.183, 1.285, 8.418], [9.536, 6.678, 10.955], [9.875, 4.053, 1.41], [10.095, 0.122, 2.947], [12.726, 10.303, 6.876], [12.387, 4.622, 11.821], [0.404, 13.385, 4.109], [5.883, 7.749, 4.807], [2.609, 6.536, 7.35], [11.298, 3.354, 5.182], [13.071, 12.506, 0.955], [11.653, 6.906, 4.363]], "Te": [[0.221, 10.033, 3.573], [3.731, 3.405, 8.082], [14.365, 2.701, 10.174], [13.044, 8.494, 1.847], [13.593, 11.899, 10.703], [6.594, 9.147, 9.751], [5.684, 11.377, 6.548], [1.12, 0.558, 8.748]]}}, "structure_relaxed_by_dft": {"cubic_cell_side_angstrom": 14.46, "positions_angstrom": {"As": [[12.563, 2.355, 8.303], [12.186, 7.354, 11.982], [11.7, 0.303, 9.314], [5.839, 6.223, 5.727], [11.147, 5.612, 6.534], [0.271, 4.697, 4.413], [4.115, 3.847, 0.749], [9.37, 13.87, 0.762], [1.86, 6.317, 11.789], [4.796, 11.027, 12.412], [13.068, 12.024, 3.373], [13.496, 5.24, 14.059], [2.521, 9.985, 12.369], [9.047, 8.981, 11.664], [13.413, 13.237, 8.362], [3.735, 11.897, 5.195], [7.388, 8.073, 7.786]], "Sb": [[0.425, 7.489, 6.724], [7.331, 3.335, 2.565], [8.683, 2.21, 8.478], [7.819, 9.634, 0.727], [8.965, 7.891, 4.433], [5.294, 7.252, 2.358], [13.663, 10.226, 14.189], [5.289, 0.166, 3.161], [10.109, 10.79, 6.585], [5.136, 5.35, 9.844], [2.322, 12.862, 0.56], [5.845, 1.401, 10.975], [3.352, 5.37, 4.926], [12.256, 4.576, 3.2], [2.179, 1.579, 12.455], [13.129, 1.047, 4.941], [9.084, 2.732, 13.829], [3.926, 10.563, 8.632], [12.696, 9.466, 9.252], [10.717, 12.302, 12.123], [7.592, 12.2, 9.887], [8.393, 13.383, 4.656], [0.867, 1.963, 1.799]], "Se": [[3.525, 14.275, 5.055], [3.669, 7.879, 12.364], [3.379, 4.483, 12.131], [4.362, 12.466, 10.458], [9.902, 10.337, 4.029], [9.788, 8.416, 7.635], [0.13, 2.447, 13.791], [11.596, 6.834, 14.27], [1.19, 4.51, 2.184], [4.787, 12.724, 14.089], [7.655, 5.936, 8.775], [6.617, 12.251, 3.186], [4.543, 3.18, 3.082], [0.759, 2.572, 5.391], [0.943, 6.783, 13.969], [2.115, 11.596, 6.967], [7.633, 5.011, 4.697], [8.36, 0.707, 10.651], [2.013, 10.247, 0.302], [12.765, 1.878, 2.45], [6.86, 3.799, 10.962], [7.986, 12.136, 12.455], [5.245, 9.547, 1.187], [0.687, 8.633, 9.039], [6.434, 4.41, 0.285], [7.717, 7.854, 13.283], [10.896, 0.782, 13.994], [3.932, 1.526, 14.435], [1.313, 13.502, 12.771], [8.651, 7.456, 1.897], [10.918, 9.989, 13.315], [13.27, 5.631, 7.699], [10.186, 11.596, 9.676], [6.986, 1.126, 4.901], [10.755, 3.642, 9.294], [2.817, 7.328, 3.27], [7.469, 0.913, 0.436], [10.131, 0.265, 7.444], [5.331, 1.295, 8.415], [10.107, 6.915, 10.866], [9.769, 4.062, 1.448], [10.146, 14.393, 3.01], [12.672, 10.298, 6.77], [13.07, 5.06, 11.688], [0.283, 13.561, 4.163], [5.97, 8.379, 4.61], [2.797, 6.558, 7.281], [11.074, 3.476, 5.243], [13.253, 12.49, 0.932], [11.681, 7.02, 4.625]], "Te": [[0.365, 10.113, 3.59], [3.994, 3.472, 8.0], [0.189, 2.501, 9.927], [13.212, 8.549, 1.959], [13.693, 11.819, 10.58], [6.696, 9.348, 10.018], [5.842, 11.481, 6.786], [1.063, 0.33, 8.421]]}}, "run_times": ["melt and quench on a learned NEP in LAMMPS, and an anneal on PET-MAD-S 1.6, 6 runs (98 to 102 atoms): 1,214 to 1,336 s each on 4 vCPUs (AMD EPYC).", "r²SCAN+rVV10 relaxation in VASP, 6 runs (98 to 102 atoms): 803 to 1,236 s each on 16 vCPUs (AMD EPYC, Intel Xeon).", "r²SCAN response to a field in VASP, 3 runs (98 to 102 atoms): 1,135 to 1,690 s each on 16 vCPUs (Intel Xeon).", "r²SCAN+rVV10 force constants in VASP, 3 runs (98 to 102 atoms): 467 to 729 s each on 16 vCPUs (AMD EPYC, Intel Xeon).", "r²SCAN+rVV10 elastic constants in VASP, 6 runs (98 to 102 atoms): 651 to 1,249 s each on 16 vCPUs (AMD EPYC, Intel Xeon).", "HSE06 levels in VASP, 4 runs (98 to 102 atoms): 177 to 224 s each on 16 vCPUs (AMD EPYC, Intel Xeon).", "r²SCAN optical spectrum in VASP, 4 runs (98 to 102 atoms): 399 to 618 s each on 16 vCPUs (AMD EPYC, Intel Xeon).", "r²SCAN response to a field in VASP, with no result: 157 s on 16 vCPUs (Intel Xeon)."]}